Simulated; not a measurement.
{"formula": "Dy2O3", "space_group": "Ia-3", "property": "a dopant's or impurity's charge states, levels and formation energy", "of": {"defect": "Sc on Dy's site", "site": ["Dy", "8a", 0, 0, 0]}, "series": ["Guests on Dy's site in Dy2O3 (Ia-3)", "Sc on Dy's site in different crystals"], "results": {"r²SCAN": {"method": {"name": "r²SCAN supercell at one k-point, searched from several starting structures in PBEsol, corrected for its size, and set against HSE06's band edges, with the energies of the states that are stable or nearly so from a larger supercell of 160 atoms", "program": "VASP 6.6.1 for the supercells and the alignment of the band edges, and our DFT code for the host's permittivities, gap in HSE06 and competing phases, with our own scripts for the search, the relaxations and the size correction", "known_error": "As it's run here, against 16 measured levels of s and p elements on a site (12 in Si or Ge), this method was 0.09 eV off on average, or 7% of the gap (34% at worst), where guessing mid-gap is 31% off. That passed our mark. It gave no value for 2 more. The tests of the method as it's run here weren't blind: the calculation, and our rules for which values count, were refined after results on those cases had been seen, though nothing was fitted to them. Formation energies were checked only for 8 interstitial 3d metals in Si, and were 0.43 eV (16%) from measured ones on average, and mostly too low.", "formation_energies": "They are VASP's, all lowered by 0.27 eV, which is our DFT code's difference from it on single points at a charge of 0, each with its own elements. That is because VASP's PAW files here are lighter. For these runs in our DFT code, VASP's structures were stretched evenly by 0.67% in length, to its own lattice for this crystal."}, "values": {"host_band_gap_in_HSE06_eV": 5.45, "stable_charges": [0], "further_charges_may_be_stable": true, "transition_levels": [], "formation_energy_with_fermi_level_at_valence_band_top_eV": {"0": 0.14, "-2": 11.5}, "formation_energy_with_fermi_level_in_mid_gap_eV": 0.14, "growth_for_these_energies": {"chemical_potentials_from_elements_at_0_K_eV": {"Sc": 0.0, "Dy": 0.0}}}, "bader_charges": {"method": "Bader's partition of r²SCAN's density in our DFT code, on VASP's structures and spins, in units of e. They are usually much smaller than formal charges. For these runs in our DFT code, VASP's structures were stretched evenly by 0.67% in length, to its own lattice for this crystal.", "by_the_cell's_charge": {"+2": {"guest": 2.11, "atom_that_it_replaces": 2.17, "nearest_neighbours": [{"element": "O", "count": 6, "mean_charge": -1.32, "in_the_perfect_crystal": -1.44}]}, "0": {"guest": 2.12, "atom_that_it_replaces": 2.17, "nearest_neighbours": [{"element": "O", "count": 6, "mean_charge": -1.44, "in_the_perfect_crystal": -1.44}]}}}, "second_code": {"method": "Our DFT code repeated the stable states in r²SCAN as single points on VASP's structures and spins, with its own PAW files and its own energies of the elements. It then searched each for a lower electronic state, with the spin free and the atoms held. The structures, the band edges, any change in a larger supercell and any hydrogen-like estimate are taken from the first calculation, so those aren't checked. For these runs in our DFT code, VASP's structures were stretched evenly by 0.67% in length, to its own lattice for this crystal. For a localised carrier only the closed shell at its structure was repeated, since its energy is taken from that.", "formation_energy_from_the_elements_in_mid_gap": {"dft_eV": 0.14, "difference_as_percent": -66.3}, "search_by_charge": {"+2": "It found no state more than 0.05 eV lower.", "0": "It found no state more than 0.05 eV lower."}}}, "HSE06": {"method": {"name": "HSE06 supercell at one k-point, with the atoms relaxed from where r²SCAN left them after a search in PBEsol, and corrected for its size, with r²SCAN's changes of energy in a larger supercell of 160 atoms", "program": "Our DFT code, after the semilocal runs in VASP 6.6.1, with our own scripts for the search, the relaxations and the size correction", "known_error": "As it's run here, against 18 measured levels of s and p elements on a site (13 in Si or Ge), this method was 0.08 eV off on average, or 9% of the gap (36% at worst), and mostly too high, where guessing mid-gap is 32% off. That passed our mark. The tests of the method as it's run here weren't blind: the calculation, and our rules for which values count, were refined after results on those cases had been seen, though nothing was fitted to them."}, "values": {"host_band_gap_eV": 5.46, "stable_charges": [0], "further_charges_may_be_stable": true, "transition_levels": []}}, "DD-RSH-CAM": {"method": {"name": "DD-RSH-CAM supercell at one k-point, with the atoms relaxed from where r²SCAN left them after a search in PBEsol, and corrected for its size, with r²SCAN's changes of energy in a larger supercell of 160 atoms", "program": "Our DFT code, after the semilocal runs in VASP 6.6.1, with our own scripts for the search, the relaxations and the size correction", "known_error": "As it's run here, against 16 measured levels of s and p elements on a site (13 in Si or Ge), this method was 0.10 eV off on average, or 10% of the gap (42% at worst), and mostly too high, where guessing mid-gap is 31% off. That passed our mark. It gave no value for 2 more. The tests of the method as it's run here weren't blind: the calculation, and our rules for which values count, were refined after results on those cases had been seen, though nothing was fitted to them."}, "values": {"host_band_gap_eV": 6.73, "stable_charges": [0], "further_charges_may_be_stable": true, "transition_levels": []}}}, "formation_energy_from_the_elements_in_mid_gap": {"about": "The guest comes from its element at 0 K, and any atom that it replaces returns to its own, so no compound limits their chemical potentials. The Fermi level is in the middle of HSE06's gap, and each method has its own lowest charge there. The elements have r²SCAN's structures and magnetic orders in each method, but for weak moments and moves worth under 0.05 eV, and any change that r²SCAN found in a larger supercell is added in each. Unless it's noted otherwise, the r²SCAN and rev-vdW-DF2 values are VASP's, shifted by our DFT code's difference from it on single points in r²SCAN. The HSE06 value comes from the same code and supercells as its levels, with no dispersion forces. The rev-vdW-DF2 value comes from single points in VASP on r²SCAN's structures and spins, at each charge within 0.5 eV of the lowest in r²SCAN. HSE06's and rev-vdW-DF2's formation energies haven't been checked against measurements. The shift of VASP's values is 0.27 eV downwards. The 4f electrons of Dy are held in the core, in the metal too, which may move all these values alike by some tenths of an eV.", "r²SCAN": {"program": "VASP, shifted towards our DFT code", "charge": 0, "energy_eV": 0.14}, "HSE06": {"no_value": "It isn't settled in this method."}, "rev-vdW-DF2": {"program": "VASP, shifted towards our DFT code", "charge": 0, "energy_eV": 0.03}, "agreement": {"on_the_sign": "too near zero to tell", "spread_eV": 0.11}}, "explaining_quantities": {"about": "These are for the first supercell, and the charges that came out stable, except those whose energy is only an estimate. Each functional relaxes from the last one's structure, and stops once it's predicted to gain under 8 meV more (16 in r²SCAN, after its first step), so distances may be a few hundredths of an Å off its own minimum, or still the last one's. One k-point can split bonds that should be equal, by as much as 6% for a soft centre in a narrow gap, and so a splitting of that size doesn't show a real distortion. A guest's move off its site may be false too. Orbitals are Kohn–Sham ones at the supercell's one k-point, which misses the band edges, and count from that functional's own valence-band top with no correction for the cell's charge, so they aren't transition levels. The nearest atoms needn't all be bonded.", "host_band_edges_on_r²SCAN's_structure_with_the_mean_potentials_aligned": {"r²SCAN": {"valence_band_top_eV": 0.0, "conduction_band_bottom_eV": 4.52}, "HSE06": {"valence_band_top_eV": -0.75, "conduction_band_bottom_eV": 4.7}}, "host_static_permittivity_in_r²SCAN_principal_values": [12.7, 12.7, 12.7], "r²SCAN": {"moments_and_shares": "within VASP's atomic spheres", "nearest_atoms_of_the_replaced_atom_Å": {"O": [2.28, 2.28, 2.28, 2.28, 2.28, 2.28]}, "by_charge": {"+2": {"is_settled": false, "no_atom_moved_in_this_functional": true, "nearest_atoms_Å": {"O": [2.04, 2.14, 2.17, 2.18, 2.2, 2.49]}, "guest_off_its_site_Å": 0.18, "largest_move_of_a_host_atom_Å": 0.87, "the_cell's_moment_μB": 0, "highest_filled_orbital": {"eV": -0.04, "percent_on_the_guest": 0}, "lowest_empty_orbital": {"eV": 3.35, "percent_on_the_guest": 3}}, "+1": {"is_settled": false, "nearest_atoms_Å": {"O": [2.08, 2.14, 2.16, 2.18, 2.2, 2.28]}, "guest_off_its_site_Å": 0.13, "largest_move_of_a_host_atom_Å": 0.2, "percent_of_the_trapped_carrier_on_the_guest": 0}, "0": {"no_atom_moved_in_this_functional": true, "nearest_atoms_Å": {"O": [2.17, 2.17, 2.18, 2.18, 2.19, 2.19]}, "guest_off_its_site_Å": 0.01, "largest_move_of_a_host_atom_Å": 0.12, "the_cell's_moment_μB": 0, "highest_filled_orbital": {"eV": -0.02, "percent_on_the_guest": 0}, "lowest_empty_orbital": {"eV": 4.86, "percent_on_the_guest": 5}}}}, "HSE06": {"moments_and_shares": "Hirshfeld's and Voronoi's, in our DFT code", "nearest_atoms_of_the_replaced_atom_Å": {"O": [2.28, 2.28, 2.28, 2.28, 2.28, 2.28]}, "by_charge": {"+2": {"is_settled": false, "nearest_atoms_Å": {"O": [2.02, 2.11, 2.14, 2.15, 2.17, 2.47]}, "guest_off_its_site_Å": 0.18, "largest_move_of_a_host_atom_Å": 0.89, "the_cell's_moment_μB": 0, "highest_filled_orbital": {"eV": -0.04, "percent_on_the_guest": 0}, "lowest_empty_orbital": {"eV": 4.89, "percent_on_the_guest": 3}}, "0": {"nearest_atoms_Å": {"O": [2.15, 2.16, 2.16, 2.16, 2.16, 2.17]}, "guest_off_its_site_Å": 0.0, "largest_move_of_a_host_atom_Å": 0.14, "the_cell's_moment_μB": 0, "highest_filled_orbital": {"eV": -0.03, "percent_on_the_guest": 0}, "lowest_empty_orbital": {"eV": 5.81, "percent_on_the_guest": 1}}}}, "DD-RSH-CAM": {"moments_and_shares": "Hirshfeld's and Voronoi's, in our DFT code", "nearest_atoms_of_the_replaced_atom_Å": {"O": [2.28, 2.28, 2.28, 2.28, 2.28, 2.28]}, "by_charge": {"+2": {"is_settled": false, "nearest_atoms_Å": {"O": [2.02, 2.11, 2.13, 2.14, 2.16, 2.46]}, "guest_off_its_site_Å": 0.18, "largest_move_of_a_host_atom_Å": 0.93, "the_cell's_moment_μB": 0, "highest_filled_orbital": {"eV": -0.04, "percent_on_the_guest": 0}, "lowest_empty_orbital": {"eV": 6.56, "percent_on_the_guest": 3}}, "0": {"nearest_atoms_Å": {"O": [2.14, 2.15, 2.15, 2.15, 2.16, 2.16]}, "guest_off_its_site_Å": 0.0, "largest_move_of_a_host_atom_Å": 0.15, "the_cell's_moment_μB": 0, "highest_filled_orbital": {"eV": -0.02, "percent_on_the_guest": 0}, "lowest_empty_orbital": {"eV": 7.11, "percent_on_the_guest": 1}}}}}, "structure": {"host": {"relaxed_in": "r²SCAN", "relaxed_by": "VASP 6.6.1", "cell": {"a": 10.599}, "sites": [["Dy", "8a", 0, 0, 0], ["Dy", "24d", 0.2823, 0, 0.25], ["O", "48e", 0.0986, 0.1412, 0.6295]], "starting_structure": "a calculated one from the Materials Project"}, "defect_in_r²SCAN": {"supercell_vectors_Å": [[0.0, 0.0, -10.599], [0.0, 10.599, 0.0], [10.599, 0.0, 0.0]], "the_16_nearest_atoms_from_the_guest_by_charge_Å": {"+2, not settled": [["O", -0.87, 1.38, 1.22], ["O", -1.37, -1.36, 0.92], ["O", -1.24, 0.92, -1.52], ["O", 1.44, -1.03, 1.27], ["O", 1.53, 1.13, -1.1], ["O", 0.6, -2.1, -1.19], ["Dy", -2.2, -0.07, 2.54], ["Dy", -2.54, 2.24, -0.11], ["Dy", 0.12, -2.69, 2.16], ["Dy", 0.1, 2.54, -2.4], ["O", -0.37, -3.27, -1.19], ["Dy", 2.8, -2.42, -0.05], ["Dy", 2.48, 0.03, -2.83], ["Dy", 0.13, 2.58, 2.87], ["Dy", -2.58, -2.97, -0.04], ["Dy", 3.08, -0.06, 2.52]], "+1, not settled": [["O", 0.91, -1.38, -1.26], ["O", 1.37, 1.38, -0.88], ["O", 1.28, -0.9, 1.49], ["O", -1.5, -1.18, 1.06], ["O", -1.4, 1.04, -1.34], ["O", -0.93, 1.56, 1.37], ["Dy", 2.23, 0.08, -2.55], ["Dy", 2.58, -2.22, 0.07], ["Dy", -0.07, 2.69, -2.19], ["Dy", -0.04, -2.54, 2.37], ["Dy", -2.74, 2.36, 0.04], ["Dy", -2.4, 0.02, 2.77], ["Dy", -0.08, -2.58, -2.9], ["Dy", -2.71, -2.9, 0.07], ["Dy", -3.04, 0.05, -2.56], ["Dy", 2.58, 3.04, 0.09]], "0": [["O", -0.96, 1.42, 1.33], ["O", 1.43, 1.33, -0.96], ["O", 1.33, -0.96, 1.43], ["O", -1.34, 0.96, -1.43], ["O", -1.44, -1.34, 0.96], ["O", 0.96, -1.44, -1.34], ["Dy", 2.27, 0.01, -2.62], ["Dy", -0.01, 2.61, -2.27], ["Dy", -2.62, 2.27, 0.01], ["Dy", -2.27, -0.02, 2.61], ["Dy", 0.01, -2.62, 2.27], ["Dy", 2.62, -2.28, -0.02], ["Dy", 2.64, 2.97, 0.01], ["Dy", 0.01, 2.63, 2.98], ["Dy", 2.98, 0.01, 2.63], ["Dy", -2.98, -0.02, -2.64]]}}}, "notes": {"on all the methods": ["Charges from +2 to −2 were calculated, in a supercell of 80 atoms whose images lie 10.6 Å apart. There, at one mean-value k-point, away from Γ, VASP relaxed 81 defect structures with PBEsol, and then, with r²SCAN, the best at each charge that the defect held. A relaxation stops, often at its first step in the second functional, once it is predicted to gain under 4 meV more in the first or 8 meV in the second (16 after its first step), and that gain is counted. One that runs out of steps may have up to 50 meV left. The size correction (after Kumagai and Oba) uses a static permittivity of 12.7. Of the structures in PBEsol, 28 began from random distortions on the reported site, at charges of +2, 0 and −2, and 13 of these came to no usable end. Where PBEsol left other forms near the best there, the lowest few were relaxed in r²SCAN too. Next, two in PBEsol began from the best structure of a nearby charge. Last, at +2, six in PBEsol began with two of the host's O atoms joined, which led to a lower state at a charge of +2. That stage, with its finds carried to nearby charges, lowered the first supercell's own state by 0.19 eV at +2. Each of two sites of Dy had its own search through the charges. The numbers here are for the site Dy1, on which the defect costs least in r²SCAN, to within 0.1 eV, in mid-gap.", "The levels on the other site are only for information, and are from r²SCAN's energies in the first supercell, counted from HSE06's valence-band top. On Dy2 it costs 0.07 eV more in mid-gap, and has (+2/+1) unsettled at 0.52 eV; (+1/0) at 0.72 eV.", "An electron that might trap itself beside it wasn't sought.", "This Sc has no valence electron left to give once the defect's charge is 0, so at +2 the further holes are on the host's atoms.", "Only the nearest neighbours are listed, so longer bonds may be left out.", "An element's sites are numbered in the order in which the structure lists them.", "Every value leaves out spin–orbit coupling, which in r²SCAN narrows the host's gap by 0.02 eV (0%).", "The host was relaxed with its symmetry kept. On a coarser k-mesh that both codes took, VASP's gap with the supercell's PAW files differs from our DFT code's in HSE06 by +0.041 eV (+0.7%), and in DD-RSH-CAM by +0.044 eV (+0.7%). The conduction-band bottom is set by our DFT code's gap, so depths below it from VASP's cells would change by as much against VASP's own.", "DD-RSH-CAM's share of exact exchange comes from the electronic permittivity in r²SCAN, and wasn't made self-consistent. Fitted to the screening in the random-phase approximation on r²SCAN's bands, its inverse range is 1.41 Å⁻¹.", "The search can still miss a lower structure. In 91 settled defects of a random sample, twelve further random starting structures at each charge that they held lowered the least energy at some Fermi level by over 0.1 eV in 11, in r²SCAN's first supercell. The median of those falls was 0.4 eV (17% of the gap), and the largest 1.9 eV. Counting unstable charges too, 27 of 424 states fell by over 0.1 eV. This record's values include no such further random structures.", "Our DFT code ran the hybrids, and any G₀W₀, on VASP's lattice, where its own r²SCAN has this crystal under a pressure of 3.3 GPa. ", "At a charge of +2, the search's last stage replaced its earlier state, for a gain of under 0.5 eV. That earlier state could still be the lower in a larger supercell or a hybrid.", "To scale any error here, 0.1 eV is 1.8% of this crystal's gap in HSE06. The tests and other runs of ours that the methods' notes cite mostly used earlier builds of the programs."], "on r²SCAN": ["Aligned by the mean electrostatic potential, HSE06's valence-band top lies 0.75 eV below r²SCAN's, and its conduction-band bottom 0.18 eV above r²SCAN's, whose gap is 4.52 eV with the supercell's settings. The 4f electrons of Dy are held in the core, so any band edge, level or trapping that they would bring is left out. Unless it is said below, a deep level stays put while those edges move, so its depth changes by that edge's shift.", "With r²SCAN, VASP also relaxed the states that are stable or nearly so in a larger supercell, of 160 atoms whose images lie 15.0 Å apart, and corrected them likewise. That changed their energies by −0.02 eV at +2, −0.02 eV at +1 with the hole trapped and 0.00 eV at 0. The results include those changes, while the structures and the relaxation that follows a capture are the first cell's. Any other charge takes the change of the nearest one that was repeated without a trapped carrier. Counting from the valence-band top, the first cell alone gave (+2/+1) unsettled at 0.18 eV; (+1/0) at 0.58 eV. Not all of that is settled.", "No negative state was found to be stable in the gap (though the crossing (0/−2) lies only 0.23 eV inside the conduction band).", "At a charge of 0, it has 6 O at 2.18 Å, where Dy had 6 O at 2.28 Å. At a charge of +2, it has 6 O at 2.04 to 2.49 Å, where Dy had 6 O at 2.28 Å, and 2 O atoms have moved 0.8 to 0.9 Å off their sites, and two O have formed a bond of 1.52 Å. At a charge of +1 the defect has the localised hole. 62% of its orbital is on one O, with 14% in all on two more O nearby. The first O's bond to Sc, of 2.17 Å, lengthens by 0.11 Å, and its 3 bonds to Dy, of 2.26 to 2.34 Å, lengthen by between 0.07 and 0.21 Å.", "The following capture's numbers are only for information, and aren't settled, since the energy of one of its two charges isn't. At a charge of +1 the defect can capture an electron from the conduction-band bottom, which frees 4.86 eV. The atoms then move, by 2.7 amu^½ Å in mass-weighted distance, and give 0.99 eV to phonons, so the emission peaks at 3.87 eV. Of that relaxation, 0.30 eV is the correction for the cell's size, mostly for the ions' polarisation beyond it. The motion and its forces are only those within the cell. By the forces that set off that motion, the phonons' mean energy is 48 meV, and so the Huang–Rhys factor is 21. That makes the band 0.51 eV wide at half its height in the cold, and 0.60 eV at 300 K. The two states' parabolas cross 3.8 eV up, which is the classical barrier to capture without light. Any error in HSE06's gap passes into these energies.", "Where Sc has a partly filled d or f shell, its levels are less sure, since r²SCAN misplaces such a shell.", "At a charge of +2, some of the holes are in a bond between the host's own O atoms. In r²SCAN the lowest such bond that we found in the perfect crystal, calculated likewise, has its own level (+2/0) 0.33 eV above the valence-band top. The defect's state in r²SCAN lies only 0.13 eV lower than it would with such holes in such bonds far away, so they are taken as the host's, and that method counts no charge from +2 up. A hole traps itself beside it by 0.59 eV, and in the perfect crystal by 0.48 eV, so the defect hardly binds it, and the energy and levels at a charge of +1 aren't counted. Whether a charge more positive than 0 is stable isn't known, since that turns on an energy that this method can't give.", "These numbers aren't settled, and are only for information. With the Fermi level at the valence-band top, the formation energy came out at −0.64 eV at a charge of +2 and −0.45 eV at +1. A localised carrier's energy is from an orbital of the distorted cell without it, and moves with its band edge from r²SCAN to HSE06. Counted from the valence-band top, the runs put the level (+2/+1) at 0.19 eV and the level (+1/0) at 0.59 eV.", "HSE06 often makes so wide a gap too narrow, by a few tenths of an eV or, in the widest, by over 2 eV, so levels may lie further from one edge or both than is given, and one just inside the true gap may be missed. The edges' error also passes into the formation energies of charged states, and of those with a shallow or localised carrier.", "The formation energies count from the elements at 0 K, and not from a real growth, since a compound that limits that is held out so that predictions can be checked on it. So they don't tell how readily the defect forms, and may be below zero."], "on HSE06": ["Our DFT code then relaxed the perfect cell and four of the defect's structures in HSE06, on the same lattice. The perfect cell's atoms hardly moved. The valence-band top and the gap of 5.46 eV are HSE06's by our DFT code for the crystal's own cell, whose atoms were relaxed likewise, but on a k-mesh and with its symmetry kept. That widened the gap by 0.01 eV. The 4f electrons of Dy are held in the core, so any band edge, level or trapping that they would bring is left out.", "The study in r²SCAN has these doubts. At a charge of +2, some of the holes are in a bond between the host's own O atoms. In r²SCAN the lowest such bond that we found in the perfect crystal, calculated likewise, has its own level (+2/0) 0.33 eV above the valence-band top. The defect's state in r²SCAN lies only 0.13 eV lower than it would with such holes in such bonds far away, so they are taken as the host's, and that method counts no charge from +2 up. A hole traps itself beside it by 0.59 eV, and in the perfect crystal by 0.48 eV, so the defect hardly binds it, and the energy and levels at a charge of +1 aren't counted. Whether a charge more positive than 0 is stable isn't known, since that turns on an energy that this method can't give. The hybrid started only from its structures, so a level beside a charge of +1 isn't settled here either.", "At a charge of +2, some of the holes are in a bond between the host's own O atoms. In HSE06 the lowest such bond that we found in the perfect crystal, calculated likewise, has its own level (+2/0) 0.40 eV above the valence-band top. The defect's state in HSE06 lies only 0.13 eV lower than it would with such holes in such bonds far away, so they are taken as the host's, and that method counts no charge from +2 up. Whether a charge more positive than 0 is stable isn't known.", "At each structure's end our DFT code searched for a lower electronic state, with the net spin free. The atoms were held in that search, so it can miss a state that is lower only once they have moved. For the states that count it found none more than 0.03 eV lower.", "With r²SCAN, VASP also relaxed the states that are stable or nearly so in a larger supercell, of 160 atoms whose images lie 15.0 Å apart, and corrected them likewise. That changed their energies by −0.02 eV at +2, −0.02 eV at +1 and 0.00 eV at 0. HSE06 wasn't run in that cell, and its energies at those charges are given the same changes. Any other charge takes the change of the nearest one that was repeated without a trapped carrier. Where its own hole is spread and not trapped, that state takes the change of the one without it.", "As the Fermi level rises through the gap, the defect's charge seems to go from +2 to 0. (+2/0) isn't settled, and came out 0.47 eV above the valence-band top and 4.99 eV below the conduction-band bottom. It takes more than one electron at once (negative U), and there the charge +1 lies 0.24 eV higher. No negative state was found to be stable in the gap (though the crossing (0/−2) lies only 0.28 eV inside the conduction band).", "Counting from the valence-band top, the study from r²SCAN's energies, in HSE06's gap of 5.45 eV on r²SCAN's structure, has (+2/+1) unsettled at 0.19 eV; (+1/0) at 0.59 eV. That study's energy at a charge of +1 isn't plain r²SCAN's, whose self-interaction tends to spread a carrier. The trapped hole's energy is taken from its orbital, as calculated in the same structure without that carrier. Not all of that study's levels are settled.", "At a charge of 0, it has 6 O at 2.16 Å, where Dy had 6 O at 2.28 Å. At a charge of +2, it has 6 O at 2.02 to 2.47 Å, where Dy had 6 O at 2.28 Å, and 2 O atoms have moved 0.8 to 0.9 Å off their sites, and two O have formed a bond of 1.50 Å.", "The defect's own relaxation in HSE06 gained 0.04 eV at +2, 0.03 eV at +1, 0.02 eV at 0 and 0.02 eV at −2. With self-interaction taken out, the study in r²SCAN traps a hole 0.59 eV from the valence-band top, at a charge of +1. Methods can differ by half an eV or more on such a carrier, even on one structure.", "The following capture's numbers are only for information, and aren't settled, since one of its two states isn't counted as stable. At a charge of +2 the defect can capture an electron from the conduction-band bottom, which frees 4.76 eV. The atoms then move, by 5.7 amu^½ Å in mass-weighted distance, and give 4.05 eV to phonons, so the emission peaks at 0.71 eV. Of that relaxation, 0.27 eV is the correction for the cell's size, mostly for the ions' polarisation beyond it. The motion and its forces are only those within the cell. By the forces that set off that motion, the phonons' mean energy is 55 meV, and so the Huang–Rhys factor is 73. That makes the band 1.12 eV wide at half its height in the cold, and 1.26 eV at 300 K. The two states' parabolas cross 0.03 eV up, which is the classical barrier to capture without light. Any error in HSE06's gap passes into these energies. This capture is at the level (+2/+1), 0.71 eV above the valence-band top and 4.76 eV below the conduction-band bottom. That isn't among the levels above, since the state at a charge of +1 misses being stable by 0.24 eV where it comes nearest. In that state, with one unpaired electron and 72% of the atoms' spin on one O, it has 6 O at 2.05 to 2.26 Å, where Dy had 6 O at 2.28 Å.", "Where Sc has a partly filled d or f shell, its levels are less sure, since its starting structures and spins come from semilocal functionals, and a hybrid too can misplace such a shell.", "HSE06 often makes so wide a gap too narrow, by a few tenths of an eV or, in the widest, by over 2 eV, so levels may lie further from one edge or both than is given, and one just inside the true gap may be missed."], "on DD-RSH-CAM": ["Our DFT code then relaxed the perfect cell and four of the defect's structures in DD-RSH-CAM, on the same lattice. The perfect cell's atoms hardly moved. The valence-band top and the gap of 6.73 eV are DD-RSH-CAM's by our DFT code for the crystal's own cell, whose atoms were relaxed likewise, but on a k-mesh and with its symmetry kept. That narrowed the gap by 0.01 eV. The 4f electrons of Dy are held in the core, so any band edge, level or trapping that they would bring is left out. DD-RSH-CAM's share of exact exchange falls from 100% at short range to 25% at long range, which is the inverse of the crystal's electronic permittivity, and is half way between at 0.3 Å.", "The study in r²SCAN has these doubts. At a charge of +2, some of the holes are in a bond between the host's own O atoms. In r²SCAN the lowest such bond that we found in the perfect crystal, calculated likewise, has its own level (+2/0) 0.33 eV above the valence-band top. The defect's state in r²SCAN lies only 0.13 eV lower than it would with such holes in such bonds far away, so they are taken as the host's, and that method counts no charge from +2 up. A hole traps itself beside it by 0.59 eV, and in the perfect crystal by 0.48 eV, so the defect hardly binds it, and the energy and levels at a charge of +1 aren't counted. Whether a charge more positive than 0 is stable isn't known, since that turns on an energy that this method can't give. The hybrid started only from its structures, so a level beside a charge of +1 isn't settled here either.", "At a charge of +2, some of the holes are in a bond between the host's own O atoms. In DD-RSH-CAM the lowest such bond that we found in the perfect crystal, calculated likewise, has its own level (+2/0) 1.36 eV above the valence-band top. The defect's state in DD-RSH-CAM lies only 0.12 eV lower than it would with such holes in such bonds far away, so they are taken as the host's, and that method counts no charge from +2 up. Whether a charge more positive than 0 is stable isn't known.", "At each structure's end our DFT code searched for a lower electronic state, with the net spin free. The atoms were held in that search, so it can miss a state that is lower only once they have moved. For the states that count it found none more than 0.03 eV lower.", "With r²SCAN, VASP also relaxed the states that are stable or nearly so in a larger supercell, of 160 atoms whose images lie 15.0 Å apart, and corrected them likewise. That changed their energies by −0.02 eV at +2, −0.02 eV at +1 and 0.00 eV at 0. DD-RSH-CAM wasn't run in that cell, and its energies at those charges are given the same changes. Any other charge takes the change of the nearest one that was repeated without a trapped carrier. Where its own hole is spread and not trapped, that state takes the change of the one without it.", "As the Fermi level rises through the gap, the defect's charge seems to go from +2 to 0. (+2/0) isn't settled, and came out 1.42 eV above the valence-band top and 5.30 eV below the conduction-band bottom. It takes more than one electron at once, but there the charge +1 lies 0.05 eV higher, so near that a negative U isn't shown. No negative state was found to be stable in the gap (though the crossing (0/−2) lies only 0.01 eV inside the conduction band).", "Counting from the valence-band top, the study from r²SCAN's energies, in HSE06's gap of 5.5 eV, has (+2/+1) unsettled at 0.19 eV; (+1/0) at 0.59 eV. That puts (+1/0) 4.86 eV below HSE06's conduction-band bottom. That study's energy at a charge of +1 isn't plain r²SCAN's, whose self-interaction tends to spread a carrier. The trapped hole's energy is taken from its orbital, as calculated in the same structure without that carrier. Not all of that study's levels are settled.", "At a charge of 0, it has 6 O at 2.15 Å, where Dy had 6 O at 2.28 Å. At a charge of +2, it has 6 O at 2.02 to 2.46 Å, where Dy had 6 O at 2.28 Å, and 2 O atoms have moved 0.8 to 0.9 Å off their sites, and two O have formed a bond of 1.47 Å.", "The defect's own relaxation in DD-RSH-CAM gained 0.09 eV at +2, 0.08 eV at +1, 0.03 eV at 0 and 0.08 eV at −2. With self-interaction taken out, the study in r²SCAN traps a hole 0.59 eV from the valence-band top, at a charge of +1. Methods can differ by half an eV or more on such a carrier, even on one structure.", "The following capture's numbers are only for information, and aren't settled, since one of its two states isn't counted as stable. At a charge of +2 the defect can capture an electron from the conduction-band bottom, which frees 5.25 eV. The atoms then move, by 5.8 amu^½ Å in mass-weighted distance, and give 4.51 eV to phonons, so the emission peaks at 0.74 eV. Of that relaxation, 0.26 eV is the correction for the cell's size, mostly for the ions' polarisation beyond it. The motion and its forces are only those within the cell. By the forces that set off that motion, the phonons' mean energy is 44 meV, and so the Huang–Rhys factor is 103. That makes the band 1.05 eV wide at half its height in the cold, and 1.26 eV at 300 K. The two states' parabolas cross 0.03 eV up, which is the classical barrier to capture without light. Any error in DD-RSH-CAM's gap passes into these energies. This capture is at the level (+2/+1), 1.47 eV above the valence-band top and 5.25 eV below the conduction-band bottom. That isn't among the levels above, since the state at a charge of +1 misses being stable by 0.05 eV where it comes nearest. In that state, with one unpaired electron and 84% of the atoms' spin on one O, it has 6 O at 2.03 to 2.26 Å, where Dy had 6 O at 2.28 Å.", "Where Sc has a partly filled d or f shell, its levels are less sure, since its starting structures and spins come from semilocal functionals, and a hybrid too can misplace such a shell.", "In our tests on oxides of Zn, Cd or main-group metals, DD-RSH-CAM's gap was usually wider than the measured one, in nine of them by 0.7 eV on average. So this gap may be too wide, and levels may lie nearer one edge or both than is given."]}, "run_times": ["HSE06 single point, with a search for lower states, in our DFT code, 2 runs (80 atoms): 390 to 491 s each on 8 vCPUs (AMD EPYC).", "HSE06 relaxation, with a search for lower states, in our DFT code, 6 runs (80 atoms): 262 to 2,883 s each on 8 vCPUs (AMD EPYC, Intel Xeon).", "HSE06 band edges of the host in our DFT code (40 atoms): 62 s on 16 vCPUs (AMD EPYC).", "HSE06 relaxation of the host's own cell in our DFT code (40 atoms): 125 s on 8 vCPUs (AMD EPYC).", "HSE06 band edges of the host in our DFT code (40 atoms): 200 s on 8 vCPUs (Intel Xeon).", "DD-RSH-CAM single point, with a search for lower states, in our DFT code, 2 runs (80 atoms): 574 to 1,675 s each on 8 vCPUs (AMD EPYC, Intel Xeon).", "DD-RSH-CAM relaxation, with a search for lower states, in our DFT code, 6 runs (80 atoms): 232 to 8,975 s each on 8 vCPUs (AMD EPYC, Intel Xeon).", "DD-RSH-CAM band edges of the host in our DFT code (40 atoms): 78 s on 16 vCPUs (AMD EPYC).", "DD-RSH-CAM relaxation of the host's own cell in our DFT code (40 atoms): 244 s on 8 vCPUs (AMD EPYC).", "DD-RSH-CAM band edges of the host in our DFT code (40 atoms): 572 s on 8 vCPUs (Intel Xeon).", "HSE06 single point of a reference in our DFT code, 2 runs (2 atoms): 31 to 34 s each on 8 vCPUs (AMD EPYC).", "r²SCAN single point, with a search for lower states, in our DFT code, 4 runs (80 atoms): 50 to 117 s each on 8 vCPUs (AMD EPYC, Intel Xeon).", "r²SCAN single point of a reference in our DFT code, 2 runs (2 atoms): 4 to 11 s each on 8 vCPUs (AMD EPYC)."]}